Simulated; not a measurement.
{"material": "amorphous Ge₀.₇Si₀.₃O₁.₇₁N₀.₁₉ on 4H-SiC", "family": "amorphous insulators on GaN and silicon carbide", "design": {"channel": "4H-SiC", "host": "Ge", "guest": "Si", "share": 0.3, "nitrogen": 0.1}, "what": "one periodic stack of amorphous Ge₀.₇Si₀.₃O₁.₇₁N₀.₁₉ and 4H-SiC(0001), with two interfaces", "formula": "C120Ge26H24N8O74Si131", "method": "Quenched from the melt with the learned potential PET-MAD, and partly relaxed in r²SCAN with the channel's inner planes held. The barriers use this stack's line-up, HSE06 edges for the channel, and dielectric-dependent PBE0 edges for the vibrating glass. The channel is two mirrored halves, whose backs are capped with hydrogen and face each other across a gap.", "check_against_measurements": {"summary": "Barriers for holes were compared with 18 photoemission values from three groups, mostly of simple oxides on GaN. A change of insulator within one group's values was 0.63 eV off, against 1.03 eV for predicting no change, but among the metal oxides alone it was hardly better than predicting no change. Barriers for electrons failed the same check (1.6 eV off, no better than no change), and oxynitrides, the interface's own dipole and the other properties are unchecked.", "properties": {"barrier for holes": {"bar": "missed, with an error in a change of 0.63 eV, where 0.5 was allowed and predicting no change gives 1.03", "least_change_taken_as_resolved": "0.65 eV"}}, "failed": {"barrier for electrons": "an error in a change of 1.63 eV, against a bar of 0.50 and 1.60 for predicting no change"}}, "known_limit": "Against 12 measured cases on GaN and SiC, ten of this method's conduction edges were within about 0.8 eV, as often high as low. MgO's was about 3 eV too low, and that of an oxide of Al and Ti 1.5 eV too high. So a change in the barrier for electrons between insulators was no better than predicting none.", "caveats": ["By our own rule, a cell is partly crystallised if its cations' strongest Bragg peak is over half a perfect crystal's. Glassy ones have 0.15 to 0.4 of it, and some lie between.", "The hybrid's gaps of these glasses can miss those of real films by about 2 eV either way. Silica's is 9.9 eV against a measured 8.9 (Afanas'ev and Stesmans, 2000), and MgO's barriers on GaN are 2.3 eV for holes and 0.1 for electrons, against a measured 1.2 and 2.8 (Supardan and colleagues, 2019)."], "quench_ps": 13.8, "partly_crystallised": false, "strongest_bragg_peak_of_the_cations": 0.221, "barriers_ev": {"electrons": 1.237, "holes": 1.924}, "r2scan_gap_at_one_k_point_ev": 0.013, "largest_force_left_ev_angstrom": 0.107, "structure_from_learned_potential": {"lattice_angstrom": [[9.228, 5.328, 0.0], [-9.228, 5.328, 0.0], [0.0, 0.0, 46.904]], "sites_fractional": [["Si", 0.9983, 0.499, 0.5866], ["Si", 0.1633, 0.845, 0.5881], ["Si", 0.0042, 0.0062, 0.5844], ["Si", 0.1602, 0.3334, 0.585], ["Si", 0.341, 0.6717, 0.5868], ["Si", 0.3357, 0.1741, 0.5838], ["Si", 0.4988, 0.5001, 0.5822], ["Si", 0.6692, 0.8381, 0.5816], ["Si", 0.4972, 0.0025, 0.5828], ["Si", 0.664, 0.3352, 0.5828], ["Si", 0.8321, 0.6718, 0.5846], ["Si", 0.8235, 0.1641, 0.584], ["C", 0.1687, 0.6723, 0.5752], ["C", 0.3307, 0.0038, 0.5712], ["C", 0.1692, 0.1726, 0.5705], ["C", 0.3302, 0.5015, 0.5717], ["C", 0.4994, 0.8357, 0.5701], ["C", 0.5001, 0.3359, 0.5687], ["C", 0.6651, 0.6681, 0.5699], ["C", 0.8358, 0.0046, 0.5703], ["C", 0.663, 0.1682, 0.5696], ["C", 0.8343, 0.5035, 0.5718], ["C", 0.9983, 0.8363, 0.5708], ["C", 0.9943, 0.3324, 0.571], ["Si", 0.1672, 0.6681, 0.5325], ["Si", 0.332, 0.0003, 0.531], ["Si", 0.1672, 0.1679, 0.5307], ["Si", 0.3322, 0.5002, 0.5311], ["Si", 0.4991, 0.8331, 0.5304], ["Si", 0.4997, 0.3333, 0.5297], ["Si", 0.6667, 0.6667, 0.5302], ["Si", 0.8344, 0.0012, 0.5304], ["Si", 0.6662, 0.167, 0.5301], ["Si", 0.8341, 0.5008, 0.5311], ["Si", 0.0, 0.8338, 0.531], ["Si", 0.9988, 0.333, 0.5309], ["C", 0.1667, 0.5, 0.5173], ["C", 0.3333, 0.8333, 0.5173], ["C", 0.1667, 1.0, 0.5173], ["C", 0.3333, 0.3333, 0.5173], ["C", 0.5, 0.6667, 0.5173], ["C", 0.5, 0.1667, 0.5173], ["C", 0.6667, 0.5, 0.5173], ["C", 0.8333, 0.8333, 0.5173], ["C", 0.6667, 1.0, 0.5173], ["C", 0.8333, 0.3333, 0.5173], ["C", 0.0, 0.6667, 0.5173], ["C", 0.0, 0.1667, 0.5173], ["Si", 0.1667, 0.5, 0.4769], ["Si", 0.3333, 0.8333, 0.4769], ["Si", 0.1667, 1.0, 0.4769], ["Si", 0.3333, 0.3333, 0.4769], ["Si", 0.5, 0.6667, 0.4769], ["Si", 0.5, 0.1667, 0.4769], ["Si", 0.6667, 0.5, 0.4769], ["Si", 0.8333, 0.8333, 0.4769], ["Si", 0.6667, 1.0, 0.4769], ["Si", 0.8333, 0.3333, 0.4769], ["Si", 0.0, 0.6667, 0.4769], ["Si", 0.0, 0.1667, 0.4769], ["C", 0.1667, 0.6667, 0.4634], ["C", 0.3333, 0.0, 0.4634], ["C", 0.1667, 0.1667, 0.4634], ["C", 0.3333, 0.5, 0.4634], ["C", 0.5, 0.8333, 0.4634], ["C", 0.5, 0.3333, 0.4634], ["C", 0.6667, 0.6667, 0.4634], ["C", 0.8333, 0.0, 0.4634], ["C", 0.6667, 0.1667, 0.4634], ["C", 0.8333, 0.5, 0.4634], ["C", 0.0, 0.8333, 0.4634], ["C", 0.0, 0.3333, 0.4634], ["Si", 0.1667, 0.6667, 0.4232], ["Si", 0.3333, 0.0, 0.4232], ["Si", 0.1667, 0.1667, 0.4232], ["Si", 0.3333, 0.5, 0.4232], ["Si", 0.5, 0.8333, 0.4232], ["Si", 0.5, 0.3333, 0.4232], ["Si", 0.6667, 0.6667, 0.4232], ["Si", 0.8333, 0.0, 0.4232], ["Si", 0.6667, 0.1667, 0.4232], ["Si", 0.8333, 0.5, 0.4232], ["Si", 0.0, 0.8333, 0.4232], ["Si", 0.0, 0.3333, 0.4232], ["C", 1.0, 0.5, 0.4099], ["C", 0.1667, 0.8333, 0.4099], ["C", 0.0, 0.0, 0.4099], ["C", 0.1667, 0.3333, 0.4099], ["C", 0.3333, 0.6667, 0.4099], ["C", 0.3333, 0.1667, 0.4099], ["C", 0.5, 0.5, 0.4099], ["C", 0.6667, 0.8333, 0.4099], ["C", 0.5, 1.0, 0.4099], ["C", 0.6667, 0.3333, 0.4099], ["C", 0.8333, 0.6667, 0.4099], ["C", 0.8333, 0.1667, 0.4099], ["Si", 1.0, 0.5, 0.3695], ["Si", 0.1667, 0.8333, 0.3695], ["Si", 0.0, 0.0, 0.3695], ["Si", 0.1667, 0.3333, 0.3695], ["Si", 0.3333, 0.6667, 0.3695], ["Si", 0.3333, 0.1667, 0.3695], ["Si", 0.5, 0.5, 0.3695], ["Si", 0.6667, 0.8333, 0.3695], ["Si", 0.5, 1.0, 0.3695], ["Si", 0.6667, 0.3333, 0.3695], ["Si", 0.8333, 0.6667, 0.3695], ["Si", 0.8333, 0.1667, 0.3695], ["C", 0.1667, 0.6667, 0.3561], ["C", 0.3333, 0.0, 0.3561], ["C", 0.1667, 0.1667, 0.3561], ["C", 0.3333, 0.5, 0.3561], ["C", 0.5, 0.8333, 0.3561], ["C", 0.5, 0.3333, 0.3561], ["C", 0.6667, 0.6667, 0.3561], ["C", 0.8333, 0.0, 0.3561], ["C", 0.6667, 0.1667, 0.3561], ["C", 0.8333, 0.5, 0.3561], ["C", 0.0, 0.8333, 0.3561], ["C", 0.0, 0.3333, 0.3561], ["H", 0.1667, 0.6667, 0.3333], ["H", 0.3333, 0.0, 0.3333], ["H", 0.1667, 0.1667, 0.3333], ["H", 0.3333, 0.5, 0.3333], ["H", 0.5, 0.8333, 0.3333], ["H", 0.5, 0.3333, 0.3333], ["H", 0.6667, 0.6667, 0.3333], ["H", 0.8333, 0.0, 0.3333], ["H", 0.6667, 0.1667, 0.3333], ["H", 0.8333, 0.5, 0.3333], ["H", 0.0, 0.8333, 0.3333], ["H", 0.0, 0.3333, 0.3333], ["Si", 0.9998, 0.4997, 0.0], ["Si", 0.167, 0.8371, 0.0005], ["Si", 0.9934, 0.995, 0.0012], ["Si", 0.1644, 0.3366, 0.9984], ["Si", 0.3369, 0.6713, 0.9991], ["Si", 0.3349, 0.1695, 0.0003], ["Si", 0.4997, 0.4994, 0.9998], ["Si", 0.6645, 0.8342, 0.9986], ["Si", 0.5038, 0.0069, 0.9991], ["Si", 0.673, 0.3418, 0.9988], ["Si", 0.8392, 0.6686, 0.0012], ["Si", 0.8401, 0.1745, 0.9988], ["C", 0.1681, 0.6689, 0.0123], ["C", 0.3351, 0.0024, 0.0132], ["C", 0.1646, 0.1675, 0.0121], ["C", 0.3337, 0.5019, 0.0127], ["C", 0.5013, 0.8377, 0.0131], ["C", 0.5029, 0.3352, 0.0133], ["C", 0.6692, 0.6684, 0.0123], ["C", 0.8301, 0.0015, 0.0129], ["C", 0.6703, 0.1728, 0.0122], ["C", 0.8363, 0.5028, 0.0141], ["C", 0.0013, 0.8338, 0.0153], ["C", 0.0031, 0.3376, 0.0143], ["Si", 0.1669, 0.6668, 0.0532], ["Si", 0.3338, 0.0003, 0.0535], ["Si", 0.1662, 0.1672, 0.0531], ["Si", 0.333, 0.5002, 0.0531], ["Si", 0.5004, 0.8344, 0.0533], ["Si", 0.5008, 0.3337, 0.0535], ["Si", 0.6671, 0.6672, 0.0532], ["Si", 0.8322, 0.0003, 0.0532], ["Si", 0.6674, 0.1679, 0.0529], ["Si", 0.8337, 0.5001, 0.0539], ["Si", 0.0001, 0.8331, 0.0545], ["Si", 0.0007, 0.334, 0.0537], ["C", 0.1667, 0.5, 0.067], ["C", 0.3333, 0.8333, 0.067], ["C", 0.1667, 1.0, 0.067], ["C", 0.3333, 0.3333, 0.067], ["C", 0.5, 0.6667, 0.067], ["C", 0.5, 0.1667, 0.067], ["C", 0.6667, 0.5, 0.067], ["C", 0.8333, 0.8333, 0.067], ["C", 0.6667, 1.0, 0.067], ["C", 0.8333, 0.3333, 0.067], ["C", 0.0, 0.6667, 0.067], ["C", 0.0, 0.1667, 0.067], ["Si", 0.1667, 0.5, 0.1074], ["Si", 0.3333, 0.8333, 0.1074], ["Si", 0.1667, 1.0, 0.1074], ["Si", 0.3333, 0.3333, 0.1074], ["Si", 0.5, 0.6667, 0.1074], ["Si", 0.5, 0.1667, 0.1074], ["Si", 0.6667, 0.5, 0.1074], ["Si", 0.8333, 0.8333, 0.1074], ["Si", 0.6667, 1.0, 0.1074], ["Si", 0.8333, 0.3333, 0.1074], ["Si", 0.0, 0.6667, 0.1074], ["Si", 0.0, 0.1667, 0.1074], ["C", 0.1667, 0.6667, 0.1208], ["C", 0.3333, 0.0, 0.1208], ["C", 0.1667, 0.1667, 0.1208], ["C", 0.3333, 0.5, 0.1208], ["C", 0.5, 0.8333, 0.1208], ["C", 0.5, 0.3333, 0.1208], ["C", 0.6667, 0.6667, 0.1208], ["C", 0.8333, 0.0, 0.1208], ["C", 0.6667, 0.1667, 0.1208], ["C", 0.8333, 0.5, 0.1208], ["C", 0.0, 0.8333, 0.1208], ["C", 0.0, 0.3333, 0.1208], ["Si", 0.1667, 0.6667, 0.1611], ["Si", 0.3333, 0.0, 0.1611], ["Si", 0.1667, 0.1667, 0.1611], ["Si", 0.3333, 0.5, 0.1611], ["Si", 0.5, 0.8333, 0.1611], ["Si", 0.5, 0.3333, 0.1611], ["Si", 0.6667, 0.6667, 0.1611], ["Si", 0.8333, 0.0, 0.1611], ["Si", 0.6667, 0.1667, 0.1611], ["Si", 0.8333, 0.5, 0.1611], ["Si", 0.0, 0.8333, 0.1611], ["Si", 0.0, 0.3333, 0.1611], ["C", 1.0, 0.5, 0.1743], ["C", 0.1667, 0.8333, 0.1743], ["C", 0.0, 0.0, 0.1743], ["C", 0.1667, 0.3333, 0.1743], ["C", 0.3333, 0.6667, 0.1743], ["C", 0.3333, 0.1667, 0.1743], ["C", 0.5, 0.5, 0.1743], ["C", 0.6667, 0.8333, 0.1743], ["C", 0.5, 1.0, 0.1743], ["C", 0.6667, 0.3333, 0.1743], ["C", 0.8333, 0.6667, 0.1743], ["C", 0.8333, 0.1667, 0.1743], ["Si", 1.0, 0.5, 0.2147], ["Si", 0.1667, 0.8333, 0.2147], ["Si", 0.0, 0.0, 0.2147], ["Si", 0.1667, 0.3333, 0.2147], ["Si", 0.3333, 0.6667, 0.2147], ["Si", 0.3333, 0.1667, 0.2147], ["Si", 0.5, 0.5, 0.2147], ["Si", 0.6667, 0.8333, 0.2147], ["Si", 0.5, 1.0, 0.2147], ["Si", 0.6667, 0.3333, 0.2147], ["Si", 0.8333, 0.6667, 0.2147], ["Si", 0.8333, 0.1667, 0.2147], ["C", 0.1667, 0.6667, 0.2282], ["C", 0.3333, 0.0, 0.2282], ["C", 0.1667, 0.1667, 0.2282], ["C", 0.3333, 0.5, 0.2282], ["C", 0.5, 0.8333, 0.2282], ["C", 0.5, 0.3333, 0.2282], ["C", 0.6667, 0.6667, 0.2282], ["C", 0.8333, 0.0, 0.2282], ["C", 0.6667, 0.1667, 0.2282], ["C", 0.8333, 0.5, 0.2282], ["C", 0.0, 0.8333, 0.2282], ["C", 0.0, 0.3333, 0.2282], ["H", 0.1667, 0.6667, 0.251], ["H", 0.3333, 0.0, 0.251], ["H", 0.1667, 0.1667, 0.251], ["H", 0.3333, 0.5, 0.251], ["H", 0.5, 0.8333, 0.251], ["H", 0.5, 0.3333, 0.251], ["H", 0.6667, 0.6667, 0.251], ["H", 0.8333, 0.0, 0.251], ["H", 0.6667, 0.1667, 0.251], ["H", 0.8333, 0.5, 0.251], ["H", 0.0, 0.8333, 0.251], ["H", 0.0, 0.3333, 0.251], ["O", 0.3772, 0.6766, 0.6217], ["O", 0.8137, 0.6135, 0.6771], ["O", 0.1436, 0.5098, 0.9193], ["Ge", 0.1657, 0.8296, 0.8542], ["O", 0.79, 0.7158, 0.8076], ["Ge", 0.632, 0.616, 0.8312], ["O", 0.9554, 0.8843, 0.6648], ["O", 0.0205, 0.4377, 0.8657], ["Ge", 0.4327, 0.3326, 0.797], ["O", 0.3889, 0.2661, 0.7131], ["O", 0.9035, 0.504, 0.9111], ["O", 0.3604, 0.0244, 0.9187], ["Ge", 0.4943, 0.7495, 0.9408], ["O", 0.8652, 0.1968, 0.9652], ["Ge", 0.4269, 0.0488, 0.8148], ["O", 0.984, 0.4878, 0.965], ["Ge", 0.0063, 0.4241, 0.828], ["O", 0.0736, 0.1146, 0.8849], ["Ge", 0.5034, 0.4804, 0.9287], ["O", 0.2822, 0.0233, 0.6668], ["Si", 0.4997, 0.4073, 0.7313], ["O", 0.6492, 0.9358, 0.8171], ["N", 0.5692, 0.4258, 0.8251], ["O", 0.5779, 0.1176, 0.6734], ["O", 0.1578, 0.8773, 0.6214], ["O", 0.3453, 0.6837, 0.9645], ["O", 0.0269, 0.7808, 0.825], ["Ge", 0.8382, 0.1077, 0.7429], ["O", 0.935, 0.2409, 0.8178], ["O", 0.5019, 0.4839, 0.6168], ["N", 0.3452, 0.9372, 0.8449], ["O", 0.0301, 0.8787, 0.8682], ["O", 0.871, 0.6743, 0.9653], ["O", 0.6124, 0.1831, 0.82], ["Si", 0.6907, 0.4521, 0.6834], ["Ge", 0.9223, 0.641, 0.7928], ["Ge", 0.8068, 0.5155, 0.9403], ["O", 0.7785, 0.3721, 0.6743], ["O", 0.6471, 0.8207, 0.9639], ["O", 0.1327, 0.1548, 0.6674], ["Ge", 0.6361, 0.0712, 0.6427], ["O", 0.4879, 0.8034, 0.7191], ["Si", 0.4176, 0.6593, 0.7403], ["O", 0.2377, 0.5526, 0.7423], ["O", 0.9906, 0.4745, 0.6213], ["O", 0.507, 0.0187, 0.9646], ["Ge", 0.5497, 0.9886, 0.704], ["Ge", 0.8081, 0.7297, 0.6531], ["O", 0.3472, 0.1812, 0.9662], ["Ge", 0.8484, 0.2967, 0.6967], ["O", 0.6544, 0.4507, 0.7166], ["Si", 0.0056, 0.9419, 0.8995], ["O", 0.5799, 0.9026, 0.663], ["N", 0.8728, 0.4762, 0.8173], ["Ge", 0.0813, 0.1301, 0.7032], ["Ge", 0.5417, 0.7533, 0.6411], ["O", 0.9868, 0.4344, 0.7169], ["N", 0.7744, 0.0996, 0.8687], ["Ge", 0.31, 0.147, 0.9303], ["Si", 0.5053, 0.3449, 0.6312], ["O", 0.5415, 0.379, 0.6641], ["Ge", 0.1237, 0.0007, 0.6475], ["Si", 0.0195, 0.8554, 0.9497], ["O", 0.7084, 0.3453, 0.87], ["Si", 0.5065, 0.028, 0.9297], ["O", 0.6382, 0.3281, 0.6173], ["Ge", 0.7598, 0.2396, 0.8897], ["N", 0.7246, 0.1414, 0.7185], ["O", 0.3424, 0.1465, 0.802], ["O", 0.4724, 0.5462, 0.7302], ["O", 0.1516, 0.8474, 0.9658], ["O", 0.1547, 0.3442, 0.9635], ["O", 0.6793, 0.8484, 0.6159], ["O", 0.5083, 0.8858, 0.9186], ["O", 0.1478, 0.0239, 0.7187], ["O", 0.1581, 0.3121, 0.7147], ["O", 0.7583, 0.7106, 0.8584], ["Ge", 0.0162, 0.3578, 0.9435], ["O", 0.4047, 0.0006, 0.7184], ["O", 0.1379, 0.3304, 0.6196], ["O", 0.7112, 0.9742, 0.7647], ["O", 0.141, 0.7045, 0.881], ["O", 0.4979, 0.0018, 0.6172], ["O", 0.6903, 0.3717, 0.9642], ["O", 0.9659, 0.7871, 0.9185], ["O", 0.3143, 0.4019, 0.7944], ["O", 0.9849, 0.2714, 0.757], ["O", 0.0234, 0.0271, 0.618], ["O", 0.4609, 0.965, 0.7852], ["Si", 0.9023, 0.8236, 0.8387], ["O", 0.8487, 0.9315, 0.9069], ["Ge", 0.8122, 0.0691, 0.8328], ["Ge", 0.978, 0.3121, 0.6358], ["N", 0.9139, 0.258, 0.9117], ["O", 0.356, 0.2032, 0.6188], ["O", 0.1785, 0.5506, 0.8128], ["O", 0.9081, 0.0335, 0.7186], ["O", 0.4768, 0.6189, 0.9164], ["Ge", 0.3522, 0.5787, 0.8033], ["Ge", 0.695, 0.3598, 0.833], ["Ge", 0.3153, 0.0817, 0.7026], ["O", 0.377, 0.3135, 0.9138], ["O", 0.9629, 0.9489, 0.9679], ["O", 0.9543, 0.2652, 0.6714], ["O", 0.1244, 0.023, 0.9281], ["N", 0.8063, 0.1652, 0.621], ["N", 0.4621, 0.7163, 0.7759], ["Ge", 0.9116, 0.1095, 0.8938], ["O", 0.5196, 0.3725, 0.764], ["O", 0.9137, 0.9784, 0.8321], ["O", 0.6227, 0.676, 0.6605], ["O", 0.8239, 0.6714, 0.6188], ["Si", 0.5709, 0.9007, 0.7859], ["Si", 0.0979, 0.3961, 0.7338], ["Si", 0.0588, 0.542, 0.8944], ["O", 0.6763, 0.5235, 0.9192], ["O", 0.4931, 0.4954, 0.9656], ["O", 0.6303, 0.1783, 0.917], ["O", 0.478, 0.6344, 0.832]]}, "structure_after_r2scan": {"lattice_angstrom": [[9.228, 5.328, 0.0], [-9.228, 5.328, 0.0], [0.0, 0.0, 46.904]], "sites_fractional": [["Si", 0.9977, 0.4956, 0.587], ["Si", 0.1633, 0.8401, 0.5876], ["Si", 0.0039, 0.0028, 0.5847], ["Si", 0.1597, 0.3302, 0.5852], ["Si", 0.3407, 0.6678, 0.587], ["Si", 0.3352, 0.171, 0.5839], ["Si", 0.4984, 0.4967, 0.5827], ["Si", 0.6685, 0.8346, 0.5821], ["Si", 0.4965, 0.999, 0.583], ["Si", 0.664, 0.3324, 0.5828], ["Si", 0.8315, 0.6681, 0.5845], ["Si", 0.8225, 0.1606, 0.5844], ["C", 0.1679, 0.6681, 0.5753], ["C", 0.3301, 0.0005, 0.5714], ["C", 0.1681, 0.1691, 0.5708], ["C", 0.3296, 0.4979, 0.5719], ["C", 0.499, 0.8326, 0.5704], ["C", 0.4995, 0.3331, 0.5689], ["C", 0.6641, 0.6651, 0.5702], ["C", 0.835, 0.0009, 0.5707], ["C", 0.6621, 0.1651, 0.5699], ["C", 0.8341, 0.5003, 0.5719], ["C", 0.9973, 0.8327, 0.5708], ["C", 0.9937, 0.3295, 0.5712], ["Si", 0.1673, 0.6674, 0.5325], ["Si", 0.3324, 0.0001, 0.531], ["Si", 0.1673, 0.1675, 0.5308], ["Si", 0.3324, 0.4997, 0.5312], ["Si", 0.4993, 0.8327, 0.5305], ["Si", 0.4998, 0.3331, 0.5298], ["Si", 0.6666, 0.6664, 0.5304], ["Si", 0.8345, 0.0008, 0.5306], ["Si", 0.6663, 0.1666, 0.5302], ["Si", 0.8342, 0.5004, 0.5312], ["Si", 0.0, 0.8335, 0.531], ["Si", 0.9986, 0.3325, 0.5311], ["C", 0.1667, 0.5, 0.5173], ["C", 0.3333, 0.8333, 0.5173], ["C", 0.1667, 1.0, 0.5173], ["C", 0.3333, 0.3333, 0.5173], ["C", 0.5, 0.6667, 0.5173], ["C", 0.5, 0.1667, 0.5173], ["C", 0.6667, 0.5, 0.5173], ["C", 0.8333, 0.8333, 0.5173], ["C", 0.6667, 1.0, 0.5173], ["C", 0.8333, 0.3333, 0.5173], ["C", 0.0, 0.6667, 0.5173], ["C", 0.0, 0.1667, 0.5173], ["Si", 0.1667, 0.5, 0.4769], ["Si", 0.3333, 0.8333, 0.4769], ["Si", 0.1667, 1.0, 0.4769], ["Si", 0.3333, 0.3333, 0.4769], ["Si", 0.5, 0.6667, 0.4769], ["Si", 0.5, 0.1667, 0.4769], ["Si", 0.6667, 0.5, 0.4769], ["Si", 0.8333, 0.8333, 0.4769], ["Si", 0.6667, 1.0, 0.4769], ["Si", 0.8333, 0.3333, 0.4769], ["Si", 0.0, 0.6667, 0.4769], ["Si", 0.0, 0.1667, 0.4769], ["C", 0.1667, 0.6667, 0.4634], ["C", 0.3333, 0.0, 0.4634], ["C", 0.1667, 0.1667, 0.4634], ["C", 0.3333, 0.5, 0.4634], ["C", 0.5, 0.8333, 0.4634], ["C", 0.5, 0.3333, 0.4634], ["C", 0.6667, 0.6667, 0.4634], ["C", 0.8333, 0.0, 0.4634], ["C", 0.6667, 0.1667, 0.4634], ["C", 0.8333, 0.5, 0.4634], ["C", 0.0, 0.8333, 0.4634], ["C", 0.0, 0.3333, 0.4634], ["Si", 0.1667, 0.6667, 0.4232], ["Si", 0.3333, 0.0, 0.4232], ["Si", 0.1667, 0.1667, 0.4232], ["Si", 0.3333, 0.5, 0.4232], ["Si", 0.5, 0.8333, 0.4232], ["Si", 0.5, 0.3333, 0.4232], ["Si", 0.6667, 0.6667, 0.4232], ["Si", 0.8333, 0.0, 0.4232], ["Si", 0.6667, 0.1667, 0.4232], ["Si", 0.8333, 0.5, 0.4232], ["Si", 0.0, 0.8333, 0.4232], ["Si", 0.0, 0.3333, 0.4232], ["C", 1.0, 0.5, 0.4099], ["C", 0.1667, 0.8333, 0.4099], ["C", 0.0, 0.0, 0.4099], ["C", 0.1667, 0.3333, 0.4099], ["C", 0.3333, 0.6667, 0.4099], ["C", 0.3333, 0.1667, 0.4099], ["C", 0.5, 0.5, 0.4099], ["C", 0.6667, 0.8333, 0.4099], ["C", 0.5, 1.0, 0.4099], ["C", 0.6667, 0.3333, 0.4099], ["C", 0.8333, 0.6667, 0.4099], ["C", 0.8333, 0.1667, 0.4099], ["Si", 1.0, 0.5, 0.3695], ["Si", 0.1667, 0.8333, 0.3695], ["Si", 0.0, 0.0, 0.3695], ["Si", 0.1667, 0.3333, 0.3695], ["Si", 0.3333, 0.6667, 0.3695], ["Si", 0.3333, 0.1667, 0.3695], ["Si", 0.5, 0.5, 0.3695], ["Si", 0.6667, 0.8333, 0.3695], ["Si", 0.5, 1.0, 0.3695], ["Si", 0.6667, 0.3333, 0.3695], ["Si", 0.8333, 0.6667, 0.3695], ["Si", 0.8333, 0.1667, 0.3695], ["C", 0.1667, 0.6667, 0.3561], ["C", 0.3333, 0.0, 0.3561], ["C", 0.1667, 0.1667, 0.3561], ["C", 0.3333, 0.5, 0.3561], ["C", 0.5, 0.8333, 0.3561], ["C", 0.5, 0.3333, 0.3561], ["C", 0.6667, 0.6667, 0.3561], ["C", 0.8333, 0.0, 0.3561], ["C", 0.6667, 0.1667, 0.3561], ["C", 0.8333, 0.5, 0.3561], ["C", 0.0, 0.8333, 0.3561], ["C", 0.0, 0.3333, 0.3561], ["H", 0.1667, 0.6667, 0.3333], ["H", 0.3333, 0.0, 0.3333], ["H", 0.1667, 0.1667, 0.3333], ["H", 0.3333, 0.5, 0.3333], ["H", 0.5, 0.8333, 0.3333], ["H", 0.5, 0.3333, 0.3333], ["H", 0.6667, 0.6667, 0.3333], ["H", 0.8333, 0.0, 0.3333], ["H", 0.6667, 0.1667, 0.3333], ["H", 0.8333, 0.5, 0.3333], ["H", 0.0, 0.8333, 0.3333], ["H", 0.0, 0.3333, 0.3333], ["Si", 0.9996, 0.4977, 0.0001], ["Si", 0.168, 0.8347, 0.001], ["Si", 0.9949, 0.9926, 0.0009], ["Si", 0.1656, 0.3338, 0.9991], ["Si", 0.3366, 0.6686, 0.9994], ["Si", 0.3344, 0.1668, 0.0004], ["Si", 0.4998, 0.4973, 0.0001], ["Si", 0.6643, 0.8317, 0.9988], ["Si", 0.503, 0.0038, 0.9996], ["Si", 0.6721, 0.3387, 0.9991], ["Si", 0.8389, 0.6661, 0.0014], ["Si", 0.8391, 0.1711, 0.9992], ["C", 0.1678, 0.6661, 0.0124], ["C", 0.3353, 0.0005, 0.0134], ["C", 0.1647, 0.1648, 0.0123], ["C", 0.334, 0.4998, 0.0129], ["C", 0.501, 0.8354, 0.0132], ["C", 0.5021, 0.3327, 0.0133], ["C", 0.6691, 0.6662, 0.0124], ["C", 0.831, 0.9991, 0.0126], ["C", 0.67, 0.1699, 0.0123], ["C", 0.836, 0.5004, 0.0141], ["C", 0.0014, 0.8316, 0.0153], ["C", 0.0028, 0.3352, 0.0142], ["Si", 0.1669, 0.6663, 0.0532], ["Si", 0.3339, 0.0001, 0.0536], ["Si", 0.1661, 0.1666, 0.0531], ["Si", 0.3331, 0.4999, 0.0532], ["Si", 0.5004, 0.834, 0.0533], ["Si", 0.5008, 0.3332, 0.0534], ["Si", 0.6673, 0.6669, 0.0532], ["Si", 0.8324, 0.9999, 0.0531], ["Si", 0.6675, 0.1675, 0.053], ["Si", 0.8338, 0.4999, 0.0539], ["Si", 0.0002, 0.8329, 0.0544], ["Si", 0.0007, 0.3338, 0.0537], ["C", 0.1667, 0.5, 0.067], ["C", 0.3333, 0.8333, 0.067], ["C", 0.1667, 1.0, 0.067], ["C", 0.3333, 0.3333, 0.067], ["C", 0.5, 0.6667, 0.067], ["C", 0.5, 0.1667, 0.067], ["C", 0.6667, 0.5, 0.067], ["C", 0.8333, 0.8333, 0.067], ["C", 0.6667, 1.0, 0.067], ["C", 0.8333, 0.3333, 0.067], ["C", 0.0, 0.6667, 0.067], ["C", 0.0, 0.1667, 0.067], ["Si", 0.1667, 0.5, 0.1074], ["Si", 0.3333, 0.8333, 0.1074], ["Si", 0.1667, 1.0, 0.1074], ["Si", 0.3333, 0.3333, 0.1074], ["Si", 0.5, 0.6667, 0.1074], ["Si", 0.5, 0.1667, 0.1074], ["Si", 0.6667, 0.5, 0.1074], ["Si", 0.8333, 0.8333, 0.1074], ["Si", 0.6667, 1.0, 0.1074], ["Si", 0.8333, 0.3333, 0.1074], ["Si", 0.0, 0.6667, 0.1074], ["Si", 0.0, 0.1667, 0.1074], ["C", 0.1667, 0.6667, 0.1208], ["C", 0.3333, 0.0, 0.1208], ["C", 0.1667, 0.1667, 0.1208], ["C", 0.3333, 0.5, 0.1208], ["C", 0.5, 0.8333, 0.1208], ["C", 0.5, 0.3333, 0.1208], ["C", 0.6667, 0.6667, 0.1208], ["C", 0.8333, 0.0, 0.1208], ["C", 0.6667, 0.1667, 0.1208], ["C", 0.8333, 0.5, 0.1208], ["C", 0.0, 0.8333, 0.1208], ["C", 0.0, 0.3333, 0.1208], ["Si", 0.1667, 0.6667, 0.1611], ["Si", 0.3333, 0.0, 0.1611], ["Si", 0.1667, 0.1667, 0.1611], ["Si", 0.3333, 0.5, 0.1611], ["Si", 0.5, 0.8333, 0.1611], ["Si", 0.5, 0.3333, 0.1611], ["Si", 0.6667, 0.6667, 0.1611], ["Si", 0.8333, 0.0, 0.1611], ["Si", 0.6667, 0.1667, 0.1611], ["Si", 0.8333, 0.5, 0.1611], ["Si", 0.0, 0.8333, 0.1611], ["Si", 0.0, 0.3333, 0.1611], ["C", 1.0, 0.5, 0.1743], ["C", 0.1667, 0.8333, 0.1743], ["C", 0.0, 0.0, 0.1743], ["C", 0.1667, 0.3333, 0.1743], ["C", 0.3333, 0.6667, 0.1743], ["C", 0.3333, 0.1667, 0.1743], ["C", 0.5, 0.5, 0.1743], ["C", 0.6667, 0.8333, 0.1743], ["C", 0.5, 1.0, 0.1743], ["C", 0.6667, 0.3333, 0.1743], ["C", 0.8333, 0.6667, 0.1743], ["C", 0.8333, 0.1667, 0.1743], ["Si", 1.0, 0.5, 0.2147], ["Si", 0.1667, 0.8333, 0.2147], ["Si", 0.0, 0.0, 0.2147], ["Si", 0.1667, 0.3333, 0.2147], ["Si", 0.3333, 0.6667, 0.2147], ["Si", 0.3333, 0.1667, 0.2147], ["Si", 0.5, 0.5, 0.2147], ["Si", 0.6667, 0.8333, 0.2147], ["Si", 0.5, 1.0, 0.2147], ["Si", 0.6667, 0.3333, 0.2147], ["Si", 0.8333, 0.6667, 0.2147], ["Si", 0.8333, 0.1667, 0.2147], ["C", 0.1667, 0.6667, 0.2282], ["C", 0.3333, 0.0, 0.2282], ["C", 0.1667, 0.1667, 0.2282], ["C", 0.3333, 0.5, 0.2282], ["C", 0.5, 0.8333, 0.2282], ["C", 0.5, 0.3333, 0.2282], ["C", 0.6667, 0.6667, 0.2282], ["C", 0.8333, 0.0, 0.2282], ["C", 0.6667, 0.1667, 0.2282], ["C", 0.8333, 0.5, 0.2282], ["C", 0.0, 0.8333, 0.2282], ["C", 0.0, 0.3333, 0.2282], ["H", 0.1667, 0.6667, 0.251], ["H", 0.3333, 0.0, 0.251], ["H", 0.1667, 0.1667, 0.251], ["H", 0.3333, 0.5, 0.251], ["H", 0.5, 0.8333, 0.251], ["H", 0.5, 0.3333, 0.251], ["H", 0.6667, 0.6667, 0.251], ["H", 0.8333, 0.0, 0.251], ["H", 0.6667, 0.1667, 0.251], ["H", 0.8333, 0.5, 0.251], ["H", 0.0, 0.8333, 0.251], ["H", 0.0, 0.3333, 0.251], ["O", 0.3758, 0.668, 0.6219], ["O", 0.815, 0.5948, 0.676], ["O", 0.1361, 0.4868, 0.9184], ["Ge", 0.1606, 0.8033, 0.8527], ["O", 0.7824, 0.6832, 0.8077], ["Ge", 0.6235, 0.5809, 0.8317], ["O", 0.9576, 0.8675, 0.6655], ["O", 0.0019, 0.4029, 0.8665], ["Ge", 0.4281, 0.3018, 0.7962], ["O", 0.396, 0.2377, 0.7134], ["O", 0.8952, 0.4783, 0.9108], ["O", 0.3748, 0.032, 0.9176], ["Ge", 0.4936, 0.7424, 0.9413], ["O", 0.8648, 0.1938, 0.9653], ["Ge", 0.4248, 0.0188, 0.8136], ["O", 0.9832, 0.4823, 0.9645], ["Ge", 0.0003, 0.3928, 0.828], ["O", 0.0748, 0.0917, 0.8833], ["Ge", 0.5064, 0.4762, 0.9291], ["O", 0.2816, 0.0061, 0.6659], ["Si", 0.5017, 0.3814, 0.7313], ["O", 0.6394, 0.9019, 0.8179], ["N", 0.5621, 0.3924, 0.8249], ["O", 0.5783, 0.1044, 0.6742], ["O", 0.1549, 0.8661, 0.6212], ["O", 0.3437, 0.677, 0.9646], ["O", 0.0203, 0.7516, 0.8241], ["Ge", 0.8343, 0.0735, 0.7429], ["O", 0.9302, 0.2096, 0.8185], ["O", 0.5017, 0.4785, 0.6175], ["N", 0.341, 0.9159, 0.8448], ["O", 0.0259, 0.8498, 0.8676], ["O", 0.8728, 0.6702, 0.9655], ["O", 0.6106, 0.1506, 0.8198], ["Si", 0.6931, 0.4344, 0.6835], ["Ge", 0.9106, 0.6102, 0.7929], ["Ge", 0.8099, 0.508, 0.9406], ["O", 0.7821, 0.3541, 0.6757], ["O", 0.6474, 0.8188, 0.964], ["O", 0.1347, 0.1353, 0.6686], ["Ge", 0.6338, 0.0627, 0.6427], ["O", 0.4854, 0.7721, 0.7197], ["Si", 0.4136, 0.6281, 0.7405], ["O", 0.2336, 0.5191, 0.7442], ["O", 0.9895, 0.4687, 0.6217], ["O", 0.5049, 0.0136, 0.965], ["Ge", 0.5486, 0.9574, 0.7024], ["Ge", 0.8081, 0.7155, 0.6535], ["O", 0.3426, 0.1744, 0.9661], ["Ge", 0.8468, 0.2701, 0.6972], ["O", 0.6587, 0.4341, 0.7168], ["Si", 0.0097, 0.9204, 0.8987], ["O", 0.5721, 0.887, 0.6638], ["N", 0.8685, 0.4478, 0.8177], ["Ge", 0.0806, 0.0985, 0.7045], ["Ge", 0.5395, 0.7389, 0.6413], ["O", 0.9821, 0.4017, 0.719], ["N", 0.7768, 0.0798, 0.869], ["Ge", 0.3113, 0.1421, 0.9302], ["Si", 0.5053, 0.3385, 0.6315], ["O", 0.5431, 0.3661, 0.6645], ["Ge", 0.1222, 0.9845, 0.6471], ["Si", 0.0224, 0.8469, 0.95], ["O", 0.698, 0.316, 0.8697], ["Si", 0.5109, 0.0227, 0.9304], ["O", 0.6389, 0.3244, 0.6174], ["Ge", 0.7633, 0.2225, 0.8894], ["N", 0.7242, 0.1071, 0.7176], ["O", 0.3403, 0.1152, 0.8006], ["O", 0.4668, 0.5143, 0.7305], ["O", 0.1551, 0.8421, 0.9663], ["O", 0.1555, 0.3378, 0.9642], ["O", 0.6765, 0.843, 0.6167], ["O", 0.5038, 0.8768, 0.9191], ["O", 0.1527, 0.9961, 0.7191], ["O", 0.1556, 0.2787, 0.7168], ["O", 0.7531, 0.6756, 0.8585], ["Ge", 0.016, 0.3472, 0.9447], ["O", 0.3996, 0.9627, 0.7167], ["O", 0.1357, 0.3231, 0.6199], ["O", 0.7103, 0.9434, 0.7658], ["O", 0.1358, 0.676, 0.8789], ["O", 0.4954, 0.9952, 0.6176], ["O", 0.6892, 0.3666, 0.9645], ["O", 0.9742, 0.7705, 0.919], ["O", 0.3069, 0.3678, 0.7943], ["O", 0.9783, 0.2356, 0.7582], ["O", 0.0219, 0.0165, 0.6187], ["O", 0.4557, 0.93, 0.785], ["Si", 0.8937, 0.7911, 0.8384], ["O", 0.8521, 0.909, 0.9064], ["Ge", 0.8028, 0.0373, 0.8328], ["Ge", 0.9768, 0.3061, 0.6361], ["N", 0.9157, 0.2328, 0.9129], ["O", 0.3558, 0.1978, 0.6191], ["O", 0.1749, 0.5186, 0.8145], ["O", 0.9079, 0.9971, 0.7201], ["O", 0.4786, 0.6138, 0.9168], ["Ge", 0.3468, 0.5449, 0.8033], ["Ge", 0.6878, 0.3276, 0.8325], ["Ge", 0.3188, 0.055, 0.7021], ["O", 0.3759, 0.3099, 0.9144], ["O", 0.9695, 0.9464, 0.9674], ["O", 0.9623, 0.2555, 0.6715], ["O", 0.1285, 0.0081, 0.9271], ["N", 0.8047, 0.1595, 0.6216], ["N", 0.4595, 0.6831, 0.7765], ["Ge", 0.9133, 0.0851, 0.8931], ["O", 0.5235, 0.3481, 0.7641], ["O", 0.9034, 0.9456, 0.8329], ["O", 0.625, 0.6675, 0.6613], ["O", 0.8233, 0.6649, 0.6187], ["Si", 0.5669, 0.8669, 0.786], ["Si", 0.0934, 0.3624, 0.7354], ["Si", 0.0494, 0.5186, 0.8937], ["O", 0.6792, 0.5179, 0.9197], ["O", 0.4938, 0.4935, 0.9658], ["O", 0.6483, 0.1678, 0.9191], ["O", 0.4698, 0.5991, 0.8326]]}, "definitions": "The barrier for holes is the channel's valence edge less the insulator's, and that for electrons is the insulator's conduction edge less the channel's. By our own rule, the glass's valence edge passes over one filled level for every 20 anions, which in oxides usually puts it 0.2 to 0.7 eV under the highest, and with nitrogen can put it further. Its conduction edge passes over up to as many empty levels that are spread over fewer than ten atoms.", "run_times": ["r²SCAN and HSE06 on the channel's crystal (8 atoms): 8 s on 16 vCPUs (Intel Xeon).", "melt, quench and vibrations of the glass with PET-MAD, 6 runs (116 atoms): 2,168 to 2,558 s each on 4 vCPUs (AMD EPYC).", "r²SCAN relaxation of the glass in the DFT code, 5 runs (116 atoms): 265 to 1,025 s each on 16 vCPUs (Intel Xeon).", "levels of the glass in the DFT code, once with HSE06 and twice with dielectric-dependent PBE0, 5 runs (116 atoms): 585 to 1,162 s each on 16 vCPUs (Intel Xeon).", "r²SCAN relaxation of the glass in the DFT code, with no result: 344 s on 16 vCPUs (Intel Xeon).", "melt and quench of the insulator on the channel with PET-MAD, 10 runs (287 atoms): 1,074 to 1,807 s each on 16 vCPUs (AMD EPYC, Intel Xeon).", "r²SCAN relaxation of the stack in the DFT code, 10 runs (383 atoms): 237 to 685 s each on 16 vCPUs (Intel Xeon)."]}